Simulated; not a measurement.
{"material": "amorphous SiO₂/largely crystalline HfO₂ with an oxide layer of 75% Al and 25% Te", "family": "dipole layers between amorphous silica and largely crystalline hafnia", "design": {"dopant": "Al", "codopant": "Te", "share": 25}, "added_cations_1e14_per_cm2": {"Al": 5.44, "Te": 1.81}, "method": "Learned potentials made this structure. NEP89 quenched the two films, and PET-MAD relaxed them, and then, with every mass set to 25 u, melted the middle of the stack at 5000 K, held it at 3200 K for 4.5 ps, cooled it to 1400 K in 9 ps and then to 100 K, and relaxed it. r²SCAN at 500 eV (PAW, Γ point, dipole correction) then relaxed it for up to 12 steps, towards 0.12 eV/Å. Atoms tagged 0 stayed where the potentials put them, and those tagged 2 moved as one body. The undoped stacks' and crystalline oxides' values were calculated beforehand in the DFT code, with the same PAW files. A threshold shift is the vacuum step of a blank, which is the same stack with a layer of HfO₂, less this stack's.", "check_against_measurements": "This method missed its check: for six elements, differences between mean shifts were 0.32 V off, where 0.25 was allowed and predicting no change gives 0.44. That supports a large change's direction, and not its size. The other quantities are unchecked. Measured with Al alone, in other stacks: +40 mV for each 10¹⁴/cm² (Suarez-Segovia et al., IEEE Electron Device Letters), and +0.12 V for 0.56 nm of its oxide (Zheng et al., IEEE Transactions on Electron Devices, 2022). No measured shift was compared for Te.", "limits": "There is no silicon channel, gate metal or fixed charge, and the layer was put at the interface by hand. The potentials have no explicit long-range electrostatics. PET-MAD's energies favour large dipoles more than r²SCAN's do, so it probably exaggerates differences between layers. The slab's free faces can set its gap. The melt's height is fixed by an assumed volume for each oxide, which the added thickness mostly repeats.", "note": "This is one small glass. Its step scatters from glass to glass by 0.6 to 1.2 V, depending on the layer, so only the mean of many is a prediction. A state's shares are as the DFT code divides it among the atoms, and another division would give other shares.", "zero_of_the_shifts": "The blank only adds HfO₂ to HfO₂, which should shift nothing, yet its vacuum step lies 0.26 ± 0.05 V from that of the stack with no layer, for an unknown cause. So the zero of these shifts is unsure by about that much, and those from the blank were mostly more negative than the measured ones. This layer's mean shift is negative from the blank and positive from the stack with no layer, so the calculation doesn't show which way it moves a threshold.", "threshold_shift_of_all_cells_V": {"mean": -0.056, "standard_error": 0.079, "cells": 127, "mean_from_the_stack_with_no_layer": 0.21}, "r2SCAN": {"vacuum_step_hafnia_less_silica_eV": -1.469, "slab_gap_eV": 3.67, "highest_filled_state_shares": {"Si": 0.01, "O": 0.95, "Hf": 0.0, "Al": 0.04, "Te": 0.0}, "lowest_empty_state_shares": {"Si": 0.0, "O": 0.43, "Hf": 0.16, "Al": 0.01, "Te": 0.4}, "threshold_shift_V": -0.309, "largest_force_left_eV_per_angstrom": 0.325, "dopants": {"Al": {"effective_coordination_number": 3.87, "oxygen_bond_angstrom": 1.775, "share_of_its_oxygens_on_Si": 0.5, "share_of_its_oxygens_on_Hf": 0.3}, "Te": {"effective_coordination_number": 2.96, "oxygen_bond_angstrom": 1.877, "share_of_its_oxygens_on_Si": 0.0, "share_of_its_oxygens_on_Hf": 0.67}}, "Si_O_Si_bridges": 43, "oxygens_on_one_Si": 10, "O_O_bonds": 0}, "structure_from_the_learned_potentials": {"cell_angstrom": [10.5, 10.5, 29.0], "elements": "Si O O Si O O O O O O O O O O Si O O O O Si O Si O Si O O O Si O O Si O Si Si O O O O O Si O O Si Si Si Si Si O O O O O O Si Si O O O Si Si Si Si O O O O O O Si Si O O O O O Hf O O Hf Hf O O O Hf Hf O Hf O Hf O O Hf O O O O O O O O O O Hf Hf O Hf O Hf Hf Hf O O Hf O O O O O O O O Hf O O O O O O Hf O O Hf O Hf Hf O Hf O Hf Hf Hf O O O Al Al O O O O Te O Al O Te Al O O O Al O Al O O O", "tags": "011000001100101101111111010100100110011011101011111001101100001100000110122221121212221222111222221221211121111121112211121121211222111122212122111111111111111111111", "positions_angstrom": [[5.218, 5.362, 8.097], [1.997, 6.705, 11.325], [8.23, 3.637, 9.415], [4.324, 3.213, 6.208], [1.137, 1.319, 6.024], [6.629, 0.207, 6.226], [0.399, 10.289, 8.178], [4.559, 6.758, 7.538], [2.772, 4.642, 9.841], [2.218, 0.728, 12.449], [2.836, 3.386, 5.566], [2.194, 7.564, 6.754], [0.874, 8.509, 10.156], [7.838, 1.337, 8.344], [1.651, 3.577, 9.37], [8.948, 6.047, 10.12], [4.456, 1.588, 6.337], [9.1, 9.475, 9.886], [7.043, 6.242, 11.957], [1.052, 10.316, 13.142], [5.634, 5.423, 9.668], [4.224, 10.012, 9.519], [3.061, 0.555, 9.91], [5.539, 2.461, 11.54], [0.028, 6.51, 5.606], [10.093, 10.389, 12.358], [10.154, 7.907, 7.759], [0.891, 7.812, 11.651], [5.563, 3.87, 5.332], [4.366, 4.037, 7.631], [1.815, 7.489, 16.198], [4.326, 9.26, 6.386], [7.028, 4.199, 6.034], [9.278, 4.841, 9.19], [9.964, 7.332, 12.209], [3.38, 8.829, 8.75], [7.637, 2.713, 6.242], [5.079, 9.725, 10.892], [3.934, 2.483, 11.444], [1.472, 2.885, 6.303], [4.322, 5.734, 11.817], [7.537, 9.786, 11.941], [5.98, 10.127, 12.216], [0.607, 7.782, 6.436], [2.815, 5.35, 11.383], [0.201, 0.11, 6.557], [8.9, 10.347, 11.255], [6.116, 3.893, 11.922], [0.248, 2.411, 13.279], [5.92, 1.258, 12.557], [5.466, 9.565, 13.628], [1.792, 2.91, 7.894], [9.182, 0.542, 6.245], [5.835, 5.402, 11.32], [7.75, 2.137, 9.7], [9.522, 5.233, 7.655], [6.19, 2.093, 10.11], [1.476, 2.435, 10.588], [10.381, 8.952, 8.991], [7.81, 1.194, 6.742], [5.103, 0.162, 6.778], [3.623, 8.076, 7.325], [0.207, 4.225, 9.772], [8.669, 1.418, 10.822], [5.194, 0.178, 8.386], [0.514, 9.245, 5.722], [6.644, 5.122, 7.329], [0.252, 3.848, 5.83], [9.777, 5.136, 6.068], [2.705, 1.488, 11.159], [2.001, 4.375, 12.346], [8.309, 4.967, 5.346], [0.212, 9.842, 19.918], [5.403, 8.459, 21.843], [5.404, 5.74, 21.659], [1.906, 6.994, 23.24], [1.905, 5.741, 21.659], [1.876, 9.997, 17.808], [8.945, 5.837, 19.578], [5.401, 1.739, 23.232], [7.134, 9.88, 19.974], [3.651, 0.446, 23.597], [1.888, 2.146, 17.958], [7.152, 9.576, 22.129], [0.153, 4.332, 22.146], [1.9, 3.214, 21.85], [3.672, 8.597, 18.338], [7.15, 2.886, 23.666], [8.9, 1.739, 23.235], [8.903, 3.217, 21.854], [8.859, 9.616, 18.059], [3.703, 3.291, 18.076], [8.928, 1.766, 17.448], [7.152, 8.14, 23.663], [1.896, 0.49, 21.646], [8.907, 5.745, 21.665], [8.9, 0.492, 21.646], [1.905, 8.461, 21.842], [1.141, 0.028, 14.742], [0.151, 2.885, 23.668], [5.401, 0.488, 21.645], [3.355, 3.671, 16.194], [3.653, 4.329, 22.139], [1.905, 0.782, 19.487], [0.245, 4.552, 19.992], [5.338, 6.036, 19.565], [3.654, 8.142, 23.661], [1.898, 5.92, 19.564], [6.987, 3.577, 18.165], [0.185, 3.294, 18.166], [7.255, 7.11, 19.57], [3.571, 7.158, 19.824], [5.404, 6.992, 23.242], [7.283, 1.925, 19.542], [5.273, 7.41, 18.028], [3.546, 9.832, 19.945], [7.15, 0.444, 23.602], [3.656, 5.697, 23.614], [5.364, 9.891, 18.062], [0.018, 1.853, 19.609], [1.694, 4.715, 17.893], [3.654, 9.577, 22.125], [7.08, 4.626, 19.976], [0.397, 8.259, 16.226], [7.154, 5.698, 23.619], [7.344, 7.986, 16.283], [8.904, 8.463, 21.851], [0.129, 7.117, 19.732], [8.866, 0.642, 19.494], [5.403, 3.213, 21.847], [0.161, 5.698, 23.622], [1.9, 1.739, 23.233], [8.93, 4.264, 18.306], [5.455, 0.848, 19.484], [6.963, 8.6, 18.229], [3.051, 8.55, 16.068], [0.155, 9.579, 22.127], [0.148, 0.444, 23.602], [8.906, 6.996, 23.247], [0.099, 8.537, 18.257], [7.153, 4.331, 22.144], [3.873, 0.554, 15.719], [3.651, 2.886, 23.663], [0.158, 8.142, 23.661], [5.322, 0.108, 15.0], [1.891, 4.537, 16.026], [7.322, 5.055, 16.531], [9.584, 4.604, 12.757], [6.817, 0.564, 15.812], [1.969, 7.305, 17.904], [8.41, 6.465, 16.009], [1.528, 8.801, 12.771], [8.814, 6.071, 11.866], [5.446, 2.207, 17.892], [8.653, 0.954, 15.699], [9.855, 3.466, 14.298], [8.402, 2.628, 14.902], [3.68, 1.832, 19.697], [5.299, 4.689, 18.121], [0.502, 3.572, 12.039], [9.238, 6.856, 17.734], [2.375, 10.246, 15.952], [0.251, 3.828, 15.849], [1.913, 6.142, 15.398], [3.542, 4.596, 19.929]]}, "structure_after_r2SCAN": {"cell_angstrom": [10.5, 10.5, 29.0], "elements": "Si O O Si O O O O O O O O O O Si O O O O Si O Si O Si O O O Si O O Si O Si Si O O O O O Si O O Si Si Si Si Si O O O O O O Si Si O O O Si Si Si Si O O O O O O Si Si O O O O O Hf O O Hf Hf O O O Hf Hf O Hf O Hf O O Hf O O O O O O O O O O Hf Hf O Hf O Hf Hf Hf O O Hf O O O O O O O O Hf O O O O O O Hf O O Hf O Hf Hf O Hf O Hf Hf Hf O O O Al Al O O O O Te O Al O Te Al O O O Al O Al O O O", "tags": "011000001100101101111111010100100110011011101011111001101100001100000110122221121212221222111222221221211121111121112211121121211222111122212122111111111111111111111", "positions_angstrom": [[5.218, 5.362, 8.097], [2.007, 6.797, 11.422], [8.189, 3.636, 9.417], [4.324, 3.213, 6.208], [1.137, 1.319, 6.024], [6.629, 0.207, 6.226], [0.399, 10.289, 8.178], [4.559, 6.758, 7.538], [2.68, 4.752, 9.824], [2.046, 0.703, 12.26], [2.836, 3.386, 5.566], [2.194, 7.564, 6.754], [0.829, 8.524, 10.182], [7.838, 1.337, 8.344], [1.627, 3.651, 9.312], [8.777, 6.123, 9.984], [4.456, 1.588, 6.337], [8.986, 9.419, 9.748], [6.915, 6.262, 11.96], [0.76, 10.44, 12.894], [5.567, 5.421, 9.68], [4.182, 10.034, 9.488], [3.053, 0.633, 9.804], [5.438, 2.468, 11.473], [0.028, 6.51, 5.606], [9.855, 10.284, 12.124], [10.154, 7.907, 7.759], [0.804, 7.823, 11.673], [5.563, 3.87, 5.332], [4.366, 4.037, 7.631], [1.336, 7.502, 15.307], [4.326, 9.26, 6.386], [7.028, 4.199, 6.034], [9.189, 4.865, 9.162], [9.88, 7.262, 12.138], [3.38, 8.829, 8.75], [7.637, 2.713, 6.242], [4.925, 9.676, 10.882], [3.829, 2.525, 11.445], [1.472, 2.885, 6.303], [4.22, 5.631, 11.863], [7.341, 9.651, 11.872], [5.802, 10.088, 12.21], [0.607, 7.782, 6.436], [2.695, 5.37, 11.415], [0.201, 0.11, 6.557], [8.632, 10.263, 11.092], [6.073, 3.868, 11.911], [-0.074, 2.29, 12.709], [5.853, 1.221, 12.393], [5.236, 9.582, 13.613], [1.792, 2.91, 7.894], [9.182, 0.542, 6.245], [5.731, 5.368, 11.33], [7.591, 2.166, 9.654], [9.522, 5.233, 7.655], [6.013, 2.234, 9.973], [1.442, 2.474, 10.448], [10.381, 8.952, 8.991], [7.81, 1.194, 6.742], [5.103, 0.162, 6.778], [3.623, 8.076, 7.325], [0.143, 4.265, 9.776], [8.363, 1.347, 10.8], [5.194, 0.178, 8.386], [0.514, 9.245, 5.722], [6.644, 5.122, 7.329], [0.252, 3.848, 5.83], [9.777, 5.136, 6.068], [2.635, 1.524, 11.058], [1.761, 4.391, 12.272], [8.309, 4.967, 5.346], [-0.318, 9.669, 19.072], [4.899, 8.278, 20.935], [4.9, 5.559, 20.751], [1.402, 6.814, 22.332], [1.401, 5.56, 20.751], [1.355, 9.807, 17.138], [8.462, 5.603, 18.655], [4.897, 1.558, 22.324], [6.573, 9.703, 19.052], [3.147, 0.265, 22.689], [1.402, 1.932, 17.042], [6.648, 9.396, 21.221], [-0.351, 4.151, 21.238], [1.396, 3.034, 20.942], [3.167, 8.399, 17.496], [6.646, 2.706, 22.758], [8.396, 1.558, 22.327], [8.399, 3.037, 20.946], [8.37, 9.394, 17.217], [3.189, 3.108, 17.095], [8.932, 1.4, 16.615], [6.648, 7.96, 22.754], [1.392, 0.31, 20.737], [8.403, 5.565, 20.757], [8.396, 0.312, 20.738], [1.401, 8.28, 20.934], [0.608, 0.283, 14.46], [-0.354, 2.705, 22.76], [4.897, 0.308, 20.737], [2.878, 3.563, 15.241], [3.149, 4.148, 21.231], [1.404, 0.669, 18.671], [-0.241, 4.382, 19.076], [4.826, 5.826, 18.664], [3.15, 7.962, 22.753], [1.409, 5.746, 18.662], [6.459, 3.429, 17.211], [-0.257, 3.12, 17.27], [6.8, 6.897, 18.652], [3.057, 6.971, 18.956], [4.9, 6.812, 22.333], [6.84, 1.728, 18.545], [4.784, 7.266, 17.206], [3.188, 9.67, 19.053], [6.646, 0.264, 22.694], [3.152, 5.517, 22.706], [4.889, 9.733, 16.976], [-0.419, 1.719, 18.832], [1.305, 4.541, 17.014], [3.15, 9.397, 21.217], [6.553, 4.43, 19.047], [-0.111, 8.197, 15.384], [6.65, 5.517, 22.711], [6.872, 7.801, 15.435], [8.4, 8.283, 20.943], [-0.37, 6.919, 18.86], [8.442, 0.492, 18.595], [4.899, 3.033, 20.939], [-0.343, 5.518, 22.714], [1.396, 1.558, 22.325], [8.426, 3.984, 17.42], [4.97, 0.678, 18.573], [6.508, 8.4, 17.374], [2.567, 8.591, 15.338], [-0.349, 9.399, 21.219], [-0.356, 0.264, 22.694], [8.402, 6.815, 22.339], [-0.391, 8.354, 17.423], [6.648, 4.151, 21.236], [3.403, 0.673, 15.307], [3.147, 2.706, 22.754], [-0.346, 7.961, 22.753], [4.942, -0.067, 15.13], [1.454, 4.492, 15.103], [6.858, 4.912, 15.642], [9.333, 4.538, 12.372], [6.547, 0.618, 15.552], [1.47, 7.165, 17.016], [7.934, 6.312, 15.103], [1.306, 8.884, 12.793], [8.666, 6.103, 11.714], [4.951, 2.061, 17.027], [8.303, 0.665, 14.958], [9.413, 3.275, 13.683], [8.034, 2.384, 14.28], [3.196, 1.662, 18.797], [4.774, 4.544, 17.169], [0.324, 3.593, 11.668], [8.791, 6.62, 16.82], [1.928, 10.362, 15.483], [-0.2, 3.784, 15.136], [1.505, 6.133, 14.553], [3.07, 4.416, 19.039]]}, "run_times": ["melt and quench of 2 cells with the learned potential PET-MAD, 64 runs (165 atoms): 1,908 to 4,987 s each on 4 vCPUs (AMD EPYC, Intel Xeon).", "r²SCAN relaxation, 128 runs (165 atoms): 108 to 736 s each on 16 vCPUs (AMD EPYC, Intel Xeon).", "HSE06 single point, 4 runs (165 atoms): 373 to 729 s each on 16 vCPUs (AMD EPYC, Intel Xeon)."]}